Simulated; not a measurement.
{"formula": "ScRhGe", "space_group": "Ima2", "property": "plasma frequency and Fermi velocity", "method": {"name": "r²SCAN", "program": "The DFT code and BoltzTraP2 26.3.1", "known_error": "In our tests on 28 metals, its plasma frequencies missed the measured ones by 13% in the median and were mostly too high, most of all in the magnets Fe and FeSn, at 1.7 and 2.6 times the measured."}, "notes": ["BoltzTraP2 interpolated the bands from 861 irreducible k-points. The sums over the Fermi surface are at 300 K, without spin–orbit coupling. The plasma frequency is Drude's, unscreened. All electrons are taken to have one mean free path λ, which isn't calculated. Correlations that make electrons heavier are left out."], "caution": "Some of these results are doubtful; see the notes after them.", "values": {"plasma_frequency_eV": 3.09, "rms_fermi_velocity_1e5_m_per_s": 3.72, "resistivity_times_mean_free_path_1e-16_ohm_m2": 20.7, "lowest_plasma_frequency_eV": 1.0, "highest_plasma_frequency_eV": 5.09, "resistivity_times_mean_free_path_along_best_axis_1e-16_ohm_m2": 7.98, "resistivity_times_mean_free_path_along_worst_axis_1e-16_ohm_m2": 128}, "structure": {"cell": {"a": 7.622, "b": 11.549, "c": 6.686}, "sites": [["Sc", "4b", 0.25, 0.001, 0], ["Sc", "4b", 0.25, 0.2217, 0.353], ["Sc", "4b", 0.25, 0.699, 0.8817], ["Rh", "4a", 0, 0, 0.3365], ["Rh", "8c", 0.0229, 0.6218, 0.2021], ["Ge", "4b", 0.25, 0.0221, 0.5828], ["Ge", "8c", 0.0024, 0.6669, 0.5791]], "relaxed_in": "r²SCAN", "starting_structure": "a calculated one from the Open Quantum Materials Database"}, "ground_state": {"method": "r²SCAN", "program": "dft", "energy_above_hull_meV_per_atom": 0, "magnetic_order": "none"}, "notes_on_the_results": {"notes": ["The plasma frequency is 5.09 eV along a, 1.32 along c and 1.00 along b, with a root mean square of 3.09. On their own k-mesh, these sums have 0.43 states per eV and atom at the Fermi level.", "The resistivity times λ is 7.98 × 10⁻¹⁶ Ω m² along a, 84.0 along c and 128 along b, with a harmonic mean of 20.7.", "Its free electrons move almost only along one direction. Such a metal often opens a gap by a Peierls distortion, which needs a larger cell or less symmetry than the relaxation allows."]}, "run_times": {"this_property": ["r²SCAN single point with band energies, 7 runs (18 atoms, 144 k-points): from 23 s (bands at 48 k-points) to 2.6 min (bands at 861 k-points) on 16 vCPUs (Intel Xeon), summing to 12 min.", "BoltzTraP2, band interpolation and Boltzmann transport, 4 runs (18 atoms, 6 bands): from 3 s (48 irreducible k-points) to 5 s (861 irreducible k-points) on 4 vCPUs (AMD EPYC), summing to 15 s.", "Together these used 3.1 vCPU-hours."]}}